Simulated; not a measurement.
{"formula": "BaCaMgAsP", "space_group": "Cmc2_1", "property": "point defect", "of": {"defect": "C on As's site"}, "method": {"name": "HSE06 supercell at one k-point, with the atoms held where r²SCAN+rVV10 left them after a search in PBEsol, and corrected for its size", "program": "VASP 6.6.1, with our DFT code for the band gap and the permittivities, and pydefect 0.10.1 for the correction"}, "notes": ["Charges from +1 to −1 were calculated, in a supercell of 50 atoms whose images lie 11.3 Å apart. There, at one mean-value k-point, away from Γ, VASP relaxed nine defect structures with PBEsol, and then, with r²SCAN+rVV10, the best at each charge that the defect held. A relaxation stops, often at its first step in the second functional, once it is predicted to gain under 4 meV more in the first or 8 meV in the second, and that gain is counted. One that runs out of steps may have up to 50 meV left. The size correction (after Kumagai and Oba) uses a static permittivity of 14.7 to 17.4 by axis.", "Each charge's spin was chosen at a k-point that splits degenerate levels, and in PBEsol unless another came close there, so a higher one may be the true one. Only the nearest neighbours are listed, so longer bonds may be left out."], "caution": "Some of these results are doubtful; see the notes after them.", "structure": {"cell": {"a": 4.394, "b": 17.381, "c": 7.118}, "sites": [["Ba", "4a", 0, 0.2018, 0], ["Ca", "4a", 0, 0.0287, 0.309], ["Mg", "4a", 0, 0.4066, 0.1412], ["As", "4a", 0, 0.4443, 0.5171], ["P", "4a", 0, 0.1613, 0.5511]], "relaxed_in": "r²SCAN+rVV10", "starting_structure": "a calculated one from the Open Quantum Materials Database"}, "values": {"host_band_gap_eV": 1.31, "stable_charges": [1, 0, -1], "transition_levels": [{"charges": "+1/0", "above_valence_band_eV": 0.1, "below_conduction_band_eV": 1.21}, {"charges": "0/-1", "above_valence_band_eV": 0.82, "below_conduction_band_eV": 0.49}]}, "ground_state": {"method": "r²SCAN+rVV10", "program": "our DFT code", "energy_above_hull_meV_per_atom": 4, "magnetic_order": "none"}, "notes_on_the_results": {"notes": ["VASP then ran HSE06 on three of the defect's structures and on the perfect cell, with the atoms held. Those are the states that were stable in r²SCAN or might become so, and the hybrid hasn't tested any other charge. The valence-band top is the perfect cell's highest level, moved by r²SCAN's step from its k-point to the true top, and the gap of 1.3 eV is HSE06's by our DFT code.", "As the Fermi level rises through the gap, the defect's charge goes from +1 to 0, then −1. (+1/0) lies 0.10 eV above the valence-band top and 1.21 eV below the conduction-band bottom. (0/−1) lies 0.82 eV above the valence-band top and 0.49 eV below the conduction-band bottom.", "Counting from the valence-band top, the study from r²SCAN+rVV10's energies, in the same gap, has (+1/0) at 0.09 eV; (0/−1) at 0.82 eV.", "At a charge of −1, it has 2 Mg at 2.28 to 2.32 Å, 4 Ca at 2.65 to 2.95 Å and 2 Ba at 3.50 to 3.56 Å, where As had 2 Mg at 2.75 Å, 4 Ca at 3.03 to 3.06 Å and 2 Ba at 3.36 Å, and lies 0.3 Å off the site. At a charge of 0, with one unpaired electron and 75% of the atoms' spin on one C, it has 2 Mg at 2.27 to 2.33 Å and 4 Ca at 2.66 to 3.14 Å, where As had 2 Mg at 2.75 Å, 4 Ca at 3.03 to 3.06 Å and 2 Ba at 3.36 Å (of which 2 Ba are now 3.63 to 3.65 Å away), and lies 0.4 Å off the site. At a charge of +1, with two unpaired electrons and 73% of the atoms' spin on one C, it has 2 Mg at 2.33 to 2.38 Å and 3 Ca at 2.68 to 3.24 Å, where As had 2 Mg at 2.75 Å, 4 Ca at 3.03 to 3.06 Å and 2 Ba at 3.36 Å (of which 2 Ba are now 3.68 to 3.72 Å away and 1 Ca is now 3.27 Å away), and lies 0.5 Å off the site.", "The level (+1/0) lies so near the valence-band top that the charge +1 may not be stable.", "The remaining notes are on the crystal's structure and ground state.", "At its size, the gap in r²SCAN+rVV10 is typically 20 to 40% too narrow, by our tests, and can be under half the real one."], "on_the_method": {"known_error": "Only two deep acceptors' levels were checked, which were 0.06 and 0.13 eV deeper than measured."}}, "run_times": {"this_property": ["Our DFT code, r²SCAN single point, 2 runs (10 atoms): 15 s (40 k-points) and 27 s (162 k-points) on 4 vCPUs (AMD EPYC).", "Our DFT code, r²SCAN single point with band energies, 2 runs (10 atoms, 40 k-points): 12 s (bands at 8 k-points) and 29 s (bands at 63 k-points) on 4 vCPUs (AMD EPYC).", "Our DFT code, HSE06 single point with band energies (10 atoms, 48 k-points, bands at 2 k-points): 2.2 min on 16 vCPUs (Intel Xeon).", "Our DFT code, r²SCAN single point with band energies (10 atoms, 80 k-points, bands at 4 k-points): 15 s on 4 vCPUs (Intel Xeon).", "Our DFT code, r²SCAN DFPT Γ-point phonons, permittivity and Born charges with their ground state (10 atoms, 120 k-points, further k-points of its own for the field's response): 2.9 min on 16 vCPUs (Intel Xeon).", "pydefect, finite-size charge corrections, 11 runs: 2 to 3 s each on 4 vCPUs, summing to 25 s.", "Its runs, timed or not, include those on the perfect crystal, and the semilocal search for the defect's structures."]}}